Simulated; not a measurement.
{"formula": "CaLa2Cu2", "space_group": "P4/mbm", "property": "relaxed structure and formation energy", "method": {"name": "r²SCAN", "program": "dft", "known_error": "On alloys and other crystals with few anions or none in our tests, it missed measured formation enthalpies by 0.05 eV per atom and volumes by 1.5% on average. Its competing phases and elements may have used any of our builds. Put on one zero, their energies agreed within 0.13 meV per atom in nine of ten, but about one magnetic run in fifty ended in another state."}, "notes": ["A learned potential took the relaxation's first steps, and DFT finished it. No distortion of lower symmetry was looked for, except any that an order of spins or orbitals brings, so the crystal may be unstable against one.", "The hull is built from a list of measured and predicted phases of these elements, in the same method. Most of those were relaxed by a learned potential and then loosely by DFT, which in a few left the potential's cell as it was.", "In our tests the cohesive energies of 22 transition metals missed by 0.4 eV per atom on average, and a compound carries its elements' errors in proportion.", "The states at the Fermi level are averaged over about 0.1 eV.", "The formation energy is relative to fcc Ca, double hcp La and fcc Cu.", "Our list of phases has no other structure of this formula, so none was compared."], "structure": {"cell": {"a": 8.308, "c": 3.943}, "sites": [["Ca", "2a", 0, 0, 0], ["La", "4h", 0.1574, 0.6574, 0.5], ["Cu", "4g", 0.3809, 0.8809, 0]], "relaxed_in": "r²SCAN", "before_relaxation": {"source": "a calculated one from the Alexandria database", "space_group": "P4/mbm", "cell": {"a": 8.307, "c": 3.948}, "sites": [["Ca", "2a", 0, 0, 0], ["La", "4h", 0.1592, 0.6592, 0.5], ["Cu", "4g", 0.3794, 0.8794, 0]]}}, "values": {"formation_energy_eV_per_atom": -0.08, "energy_above_hull_meV_per_atom": 49, "cohesive_energy_eV_per_atom": 3.63, "band_gap_eV": 0.0, "states_at_fermi_level_per_eV_per_atom": 1.0, "unenhanced_sommerfeld_coefficient_mJ_per_K2_per_mol_of_atoms": 2.37, "density_g_per_cm3": 5.43, "volume_Å3_per_atom": 27.21, "magnetic_order": "none", "dimensions_of_bonding": 3, "is_polar": false, "nearest_neighbours_Å": {"Cu–Cu": 2.8, "La–Cu": 3.04, "Ca–Cu": 3.32}, "neighbours": {"Ca": "4 Cu at 3.32 Å, 8 La at 3.70 Å and 2 Ca at 3.94 Å", "La": "6 Cu (4 at 3.04 and 2 at 3.28 Å), 3 La (1 at 3.70 and 2 at 3.94 Å) and 4 Ca at 3.70 Å", "Cu": "1 Cu at 2.80 Å, 6 La (4 at 3.04 and 2 at 3.28 Å) and 2 Ca at 3.32 Å"}, "lowest_mixture_of_other_formulas": [{"formula": "LaCu", "space_group": "Pnma", "share_of_atoms": 0.8, "formation_energy_eV_per_atom": -0.162, "structure_is_from": "the Materials Project"}, {"formula": "Ca", "share_of_atoms": 0.2}], "energy_above_that_mixture_meV_per_atom": 49}, "notes_on_the_results": {"notes": ["The relaxed crystal is itself among the listed phases, one built by analogy with a form of La₂MgCu₂.", "No lower state came from starting with parallel or opposed spins. The first, coarse run had moments, which died in the relaxation."]}, "run_times": {"relaxation_and_ground_state": ["The learned potential PET-MAD, first guess at the structure, which DFT may not use (10 atoms): 13 s on 4 vCPUs (AMD EPYC).", "r²SCAN single point, 9 runs: from 10 s (10 atoms, 108 k-points, light settings) to 84 s (10 atoms, 108 k-points, spin-polarised, light settings) on 4 vCPUs (AMD EPYC), summing to 5.9 min.", "r²SCAN single point (20 atoms, 54 k-points, spin-polarised, light settings): 27 s on 16 vCPUs (AMD EPYC).", "r²SCAN relaxation, 2 runs (10 atoms, 160 k-points, spin-polarised, 5 steps): 19 to 27 s each on 16 vCPUs (AMD EPYC).", "r²SCAN single point with band energies (10 atoms, 160 k-points, bands at 109 k-points): 14 s on 16 vCPUs (AMD EPYC).", "Together these used 48 vCPU-minutes."]}}